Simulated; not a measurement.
{"formula": "TlIO4", "space_group": "I4_1/a", "property": "band gap", "method": {"name": "HSE06, without phonons or spin–orbit coupling, but for the values that name the coupling", "program": "dft", "known_error": "In our tests on 150 semiconductors to which it gave 1 to 4 eV, HSE06 missed the measured gap by 0.3 eV on average, and was up to about 1 eV too narrow in ionic ones."}, "notes": ["HSE06's band edges were sought on its k-mesh, at points where the ground state's bands lie at or near their edges, and where its own levels pointed to a narrower gap. So a place that symmetry doesn't fix is usually taken from those bands, and is only rough.", "The change that spin–orbit coupling makes to the gap is from HSE06 made self-consistent with it.", "In our tests on five halides of Tl or Pb, HSE06's gap with the coupling was 0.4 to 1.0 eV narrower than the measured one.", "Coordinates of k are in the reciprocal axes of the conventional cell."], "structure": {"origin_choice": 2, "cell": {"a": 5.906, "c": 12.682}, "sites": [["Tl", "4a", 0, 0.25, 0.125], ["I", "4b", 0, 0.25, 0.625], ["O", "16f", 0.1291, 0.0372, 0.7043]], "relaxed_in": "r²SCAN", "starting_structure": "a calculated one from the Materials Project"}, "values": {"band_gap_eV": 3.18, "gap_type": "indirect", "valence_top_at": "Γ", "conduction_bottom_at": "near k = (0.58, 0.14, 0)", "least_direct_gap_eV": 3.34, "least_direct_gap_at": "near k = (0.53, 0.07, 0)", "band_gap_with_spin_orbit_eV": 3.15, "least_direct_gap_with_spin_orbit_eV": 3.31}, "ground_state": {"method": "r²SCAN", "program": "dft", "energy_above_hull_meV_per_atom": 140, "band_gap_eV": 2.35, "band_gap_with_spin_orbit_eV": 2.32, "magnetic_order": "none"}, "run_times": {"this_property": ["HSE06 single point with band energies, 2 runs (12 atoms, bands at 3 k-points): 17 s (16 k-points) and 21 s (4×4×4 k-mesh) on 16 vCPUs (AMD EPYC).", "HSE06+SOC single point with band energies (12 atoms, 16 k-points, bands at 3 k-points): 2.4 min on 16 vCPUs (AMD EPYC).", "Together these used 48 vCPU-minutes."]}}